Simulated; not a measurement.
{"formula": "InVSe2", "space_group": "P-6m2", "property": "relaxed structure and formation energy", "method": {"name": "r²SCAN", "program": "dft", "known_error": "On magnetic metals in our tests, it missed measured formation enthalpies by 0.08 eV per atom and volumes by 2% on average. Its competing phases and elements may have used any of our builds. Put on one zero, their energies agreed within 0.13 meV per atom in nine of ten, but about one magnetic run in fifty ended in another state."}, "notes": ["A learned potential took the relaxation's first steps, and DFT finished it. No distortion of lower symmetry was looked for, except any that an order of spins or orbitals brings, so the crystal may be unstable against one.", "The hull is built from a list of measured and predicted phases of these elements, in the same method. Most of those were relaxed by a learned potential and then loosely by DFT, which in a few left the potential's cell as it was.", "In our tests the cohesive energies of 22 transition metals missed by 0.4 eV per atom on average, and a compound carries its elements' errors in proportion.", "The states at the Fermi level are averaged over about 0.1 eV.", "The formation energy is relative to tetragonal In, bcc V and trigonal Se.", "Our list of phases has no other structure of this formula, so none was compared.", "Without a U, r²SCAN can turn an insulating sulfide or selenide with moments into a metal, as r²SCAN did GaV₄S₈ in our tests, though most such metals had no gap in HSE06 either.", "r²SCAN can give a metal moments that are too large, or that the real one lacks, and can choose the wrong order."], "caution": "Some of these results are doubtful; see the notes after them.", "values": {"formation_energy_eV_per_atom": -0.691, "energy_above_hull_meV_per_atom": 180, "cohesive_energy_eV_per_atom": 3.72, "band_gap_eV": 0.0, "states_at_fermi_level_per_eV_per_atom": 0.18, "unenhanced_sommerfeld_coefficient_mJ_per_K2_per_mol_of_atoms": 0.43, "density_g_per_cm3": 5.95, "volume_Å3_per_atom": 22.6, "magnetic_order": "antiferromagnetic", "kind_of_order_is_decided_in_this_method": true, "net_moment_μB_per_formula_unit": 0.0, "dimensions_of_bonding": 3, "is_polar": false, "nearest_neighbours_Å": {"V–Se": 2.49, "In–Se": 3.03}, "neighbours": {"In": "2 Se at 3.03 Å (180° apart) and 6 In at 3.38 Å", "V": "6 Se at 2.49 Å [VSe₆ trigonal prism]", "Se": "3 V at 2.49 Å and 1 In at 3.03 Å"}, "shortest_distances_of_other_pairs_Å": {"V–V": 3.38}, "lowest_mixture_of_other_formulas": [{"formula": "InSe", "space_group": "P6_3/mmc", "share_of_atoms": 0.5, "formation_energy_eV_per_atom": -0.682, "structure_is_from": "the Materials Project"}, {"formula": "VSe", "space_group": "P6_3/mmc", "share_of_atoms": 0.5, "formation_energy_eV_per_atom": -1.059, "structure_is_from": "the Materials Project"}], "energy_above_that_mixture_meV_per_atom": 180}, "structure": {"cell": {"a": 3.375, "c": 9.164}, "sites": [["In", "1a", 0, 0, 0], ["V", "1d", "1/3", "2/3", 0.5], ["Se", "2g", 0, 0, 0.3305]], "relaxed_in": "r²SCAN", "before_relaxation": {"source": "a calculated one, made by putting other elements into a structure from the Materials Project or the Crystallography Open Database and relaxing it with the learned potential PET-OMat", "space_group": "P-6m2", "cell": {"a": 3.338, "c": 9.341}, "sites": [["In", "1a", 0, 0, 0], ["V", "1d", "1/3", "2/3", 0.5], ["Se", "2g", 0, 0, 0.3315]]}}, "notes_on_the_results": {"notes": ["Through its 6 Se, V shares edges with 6 V. That count leaves out In.", "The relaxed crystal is itself among the listed phases, one built by analogy with a form of InTaSe₂.", "In its magnetic order, a distortion strains the crystal by up to 0.4% and shifts atoms by up to 0.03 Å, which is averaged out in the structure that is given.", "Its electrons could fill whole bands, but these overlap the next by at least 0.96 eV."]}, "run_times": {"relaxation_and_ground_state": ["r²SCAN single point, 9 runs: from 5 s (4 atoms, 147 k-points, spin-polarised) to 26 s (8 atoms, 288 k-points, spin-polarised, light settings) on 4 vCPUs (Intel Xeon), summing to 2.1 min.", "r²SCAN single point, 7 runs (spin-polarised): from 19 s (16 atoms, 144 k-points, light settings) to 1.8 min (16 atoms, 800 k-points) on 16 vCPUs, summing to 6.1 min.", "r²SCAN relaxation, 2 runs (4 atoms, 484 k-points, spin-polarised): 15 s (6 steps) and 21 s (5 steps) on 4 vCPUs (Intel Xeon).", "r²SCAN relaxation, 5 runs (spin-polarised): from 23 s (8 atoms, 210 k-points, 5 steps) to 67 s (16 atoms, 144 k-points, 6 steps) on 16 vCPUs (Intel Xeon), summing to 4.0 min.", "r²SCAN single point (16 atoms, 144 k-points, spin-polarised, light settings): 3.4 min on 16 vCPUs (Intel Xeon).", "r²SCAN single point with band energies (16 atoms, 800 k-points, bands at 236 k-points, spin-polarised): 4.3 min on 16 vCPUs (Intel Xeon).", "Together these used 4.9 vCPU-hours."]}}